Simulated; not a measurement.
{"formula": "TiV6Mo2", "space_group": "C2/m", "property": "orbital make-up of the electronic states", "method": {"name": "r²SCAN, with Löwdin's projections of the states", "program": "our DFT code", "known_error": "In our tests on 61 crystals, our DFT code and VASP agreed within 0.05 eV on a centre and 1 point on a share nine times in ten, but another choice of orbitals often changes a share by 10 to 60% of itself, and typically moves a centre by 0.1 eV, or by 0.3 for an early metal's d and 0.7 for a metal's p."}, "notes": ["Our DFT code projects the states on free atoms' orbitals, made orthogonal by Löwdin's method, and our own script averages over energy, so counts and shares are approximate.", "A shell's centre is the mean energy of the middle 80% of its filled states, over all its element's atoms, and its marks are the means around their 10% and 90% points. Its count includes its share of the bonds, so a formally empty shell has one too.", "Energies are from the Fermi level, and states are counted down to −17 eV. A shell may have gaps between its marks, so its centre is a mean and needn't be a level. Weight in a distant band can pull a mark far out, and the centre too.", "Densities of states are of both spins, and are converged to about 5%, except beside narrow peaks and in dips. Those at the Fermi level are averaged over about 0.1 eV, so beside a steep edge they take in its tail.", "The rest of the states lies in shells that aren't named, such as most elements' outer s, or in no orbital, as between the atoms. Most metals' empty p shells aren't projected on, so their neighbours' counts and shares take in part of that weight."], "caution": "The crystal's structure or ground state is in some doubt; see the notes after the results.", "structure": {"cell": {"a": 9.647, "b": 3.048, "c": 9.185, "beta": 108.82}, "sites": [["Ti", "2a", 0, 0, 0], ["V", "4i", 0.0072, 0, 0.3376], ["V", "4i", 0.3264, 0, 0.1189], ["V", "4i", 0.3363, 0, 0.4416], ["Mo", "4i", 0.329, 0, 0.7693]], "relaxed_in": "r²SCAN", "starting_structure": "a calculated one from the Alexandria database"}, "values": {"filled_shells": {"Ti 3d": {"electrons_per_atom": 2.9, "centre_eV": -1.48, "lower_mark_eV": -3.3, "upper_mark_eV": -0.3}, "V 3d": {"electrons_per_atom": 3.9, "centre_eV": -1.44, "lower_mark_eV": -3.1, "upper_mark_eV": -0.3}, "Mo 4d": {"electrons_per_atom": 5.5, "centre_eV": -2.15, "lower_mark_eV": -3.6, "upper_mark_eV": -0.7}}, "states_at_the_fermi_level_per_eV_per_atom": 1.21, "mean_states_per_eV_per_atom_in_ranges_from_the_fermi_level": {"−1.5 to 0 eV": 1.56, "−0.3 to 0 eV": 1.31, "0 to 0.3 eV": 1.16, "0 to 1.5 eV": 0.75}, "shares_at_the_fermi_level_percent": {"V 3d": 68, "Mo 4d": 10, "Ti 3d": 9, "the rest": 13}, "states_at_the_fermi_level_per_eV_per_atom_of_its_element": {"Ti 3d": 0.93, "V 3d": 1.24, "Mo 4d": 0.52}}, "ground_state": {"method": "r²SCAN", "program": "our DFT code", "energy_above_hull_meV_per_atom": 26, "magnetic_order": "antiferromagnetic", "kind_of_order_is_decided_in_this_method": false}, "notes_on_the_results": {"notes": ["Within 1.5 eV of the Fermi level the density of states, per eV and atom and averaged over about 0.1 eV, is highest (1.77) at −1.35 eV. It stays above half of that from −1.98 to +0.38 eV, which reaches beyond those 1.5 eV. Within 1.5 eV of the Fermi level it is lowest (0.51) at +0.75 eV.", "The remaining notes are on the crystal's structure and ground state.", "The magnetic order is undecided, since the lowest states are too close to rank with confidence. DFT often gives a metal weak moments that the real one lacks, so this one's may not be real.", "In its magnetic order, a distortion strains the crystal by up to 0.3%, which is averaged out in the structure that is given."]}, "run_times": {"this_property": ["Our DFT code, r²SCAN single point with density of states (18 atoms, 192 k-points, 1,344-point k-mesh for the density of states, spin-polarised): 7.2 min on 16 vCPUs (AMD EPYC)."]}}